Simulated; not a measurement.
{"formula": "Li4FeSiO6", "space_group": "C2", "property": "band gap", "method": {"name": "HSE06, without phonons or spin–orbit coupling", "program": "dft", "known_error": "In our tests on 44 magnetic insulators of 3d metals, HSE06 missed the measured gap, mostly an edge of absorption, by 0.7 eV on average, and was usually too wide."}, "notes": ["Whether the gap is direct is judged in the zone of the magnetic cell, which is twice as large as the crystal's primitive cell and folds its bands.", "Excitations within a partly filled d shell can absorb light far below this gap.", "The remaining notes are on the crystal's structure and ground state.", "r²SCAN+U can choose the wrong magnetic order, or give one to a crystal that really has none."], "caution": "The crystal's structure or ground state is in some doubt; see the notes after the results.", "structure": {"cell": {"a": 4.825, "b": 8.33, "c": 4.953, "beta": 109.49}, "sites": [["Li", "2a", 0, 0, 0], ["Li", "2a", 0, 0.3221, 0], ["Li", "2a", 0, 0.6681, 0], ["Li", "2b", 0, 0.1627, 0.5], ["Fe", "2b", 0, 0.8297, 0.5], ["Si", "2b", 0, 0.4942, 0.5], ["O", "4c", 0.2092, 0.6543, 0.7189], ["O", "4c", 0.2345, 0.4834, 0.2856], ["O", "4c", 0.2439, 0.348, 0.719]], "relaxed_in": "r²SCAN+U (U = 2.5 eV on Fe)", "starting_structure": "a calculated one from the Open Quantum Materials Database"}, "values": {"band_gap_eV": 3.4, "gap_type": "indirect", "least_direct_gap_eV": 3.45, "sizes_of_the_largest_moments_within_atomic_spheres_μB": {"Fe": 1.84}}, "ground_state": {"method": "r²SCAN+U", "program": "dft", "energy_above_hull_meV_per_atom": 42, "band_gap_eV": 2.13, "magnetic_order": "antiferromagnetic", "kind_of_order_is_decided_in_this_method": false}, "notes_on_the_results": {"notes": ["The remaining notes are on the crystal's structure and ground state.", "The magnetic order is undecided, since the lowest states are too close to rank with confidence.", "The gap depends on the order: in r²SCAN+U and on the same k-points, another state, with a net moment of 2.0 μB per formula unit, has a gap that is 0.18 eV narrower."]}, "run_times": {"this_property": ["HSE06 single point with band energies (24 atoms, 45 k-points, bands at 8 k-points, spin-polarised): 2.4 min on 16 vCPUs (Intel Xeon)."]}}